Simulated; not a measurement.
{"fragment": "C6H6", "formula": "C6H6", "abbreviations": {"C6H6": "benzene, C6H6"}, "face": "tetragonal WSi₂(112)", "about": "Part of a network of reactions for the thermal atomic layer deposition of WSi2 on itself. The slab was cut from the crystal at rev-vdW-DF2's lattice (a = 3.226, c = 7.858 Å), and is 8.4 Å thick, with its lowest 57% of atoms held and Si outermost. In rev-vdW-DF2 it had the lowest surface energy of 19 endings of 9 low-index faces that aren't polar, each in its smallest cell, at chemical potentials midway between those of the film's equilibria with its two neighbouring solids. In rev-vdW-DF2's tests of this slab with Cl, CO and an adatom, a finer k-mesh than the energies' moved an energy of adsorption by up to 0.005 eV (0.3%), a wider cell (where the site was the same) by 0.04 eV (2.4%), and more held layers by 0.09 eV (5.5%), where the percentages are of those energies' mean size. Its outer atoms shift off their symmetric places, in patterns that lie within 0.02 eV a cell of one another. The film is taken to be this form of the crystal, though it may grow in another, or be amorphous.", "method": "Plane-wave PAW DFT. rev-vdW-DF2 made the structures and vibrations, from starts that learned potentials proposed, and r²SCAN+rVV10, optB88-vdW and RPBE are single points on those structures. optB88-vdW is close kin to rev-vdW-DF2, so their agreement shows little, and RPBE has no dispersion, so it binds large fragments too weakly. A star marks what is adsorbed. Each fragment is alone in its cell on a clean face, where a film that grows is crowded and rough. Energies are electronic, with no zero-point energy unless they say so. The slab is W24Si60, with its lowest 48 atoms held, in a cell of 1.24 nm² by 25 Å, with a dipole correction. Its k-mesh is 2×2 shifted for structures and 3×3 for energies, which are extrapolated from a Gaussian smearing of 0.2 eV. Each energy had a search for lower electronic states. rev-vdW-DF2's also tested for a magnet, and the other methods have spin only where it found one. Free molecules and solids were relaxed in rev-vdW-DF2 too, in cells and meshes of their own, and each method has one cutoff for them and the slab. Atoms count as bonded within 1.22 times the sum of their covalent radii plus 0.1 Å, and hollows of different stacking aren't told apart. Wavenumbers are with the slab held still, so by the reduced mass the stretch of a bond to one of its atoms is too low, by up to about half where that atom is much the lighter.", "search": "The learned potential PET-MAD relaxed 112 starts, which were made by docking it at random sites. It then tried 96 changes to the lowest. Another learned potential relaxed 144 more starts. DFT relaxed 5 of the proposed structures.", "known_errors": ["Against 9 binding energies of H, O and small molecules on Ru, Rh and Ir, derived from measurements, the mean absolute error was 0.33 eV (29% of the mean size) in rev-vdW-DF2, 0.49 (43%) in r²SCAN+rVV10, 0.33 (29%) in optB88-vdW and 0.29 (25%) in RPBE. In rev-vdW-DF2, all of them were too strong. RPBE's error is mostly that of NH₃ and two alkanes, which it binds too weakly or not at all. In rev-vdW-DF2, 7 differences between them of over 0.2 eV (0.61 on average) were 25% off, and 100% had the right sign. So rev-vdW-DF2 missed our pass mark (0.2 eV and 25%, with differences under 50% off and 85% right in sign). Trends between faces are barely tested. No measured case had a halogen, a precursor or a large ligand, or was on Mo or a compound.", "A random 75 early fragments were searched again, about three times as hard and from another seed. In rev-vdW-DF2 that found a state over 0.1 eV lower (3% of a mean formation energy) in 6 of them, by at most 0.8 eV. The larger ones among them had had about 50 to 65 starts on PET-MAD, where later ones have 112."], "adsorption_energy_eV": {"reaction": "C6H6(g) → C6H6*", "rev-vdW-DF2": -0.99, "r²SCAN+rVV10": -1.11, "optB88-vdW": -0.99, "RPBE": 0.11, "range": "1.22 eV, 153% of their mean size (0.12 eV without RPBE)", "signs": "differ, but only by RPBE's"}, "formation_energy_eV": {"reaction": "6 CH4(g) → C6H6* + 9 H2(g)", "rev-vdW-DF2": 5.37, "r²SCAN+rVV10": 6.16, "optB88-vdW": 5.29, "RPBE": 7.11, "range": "1.82 eV, 30% of their mean size (0.87 eV without RPBE)", "signs": "agree"}, "desorption": {"about": "Whole, by detailed balance with an ideal gas, assuming that every collision sticks with no barrier, on 15 sites a nm². It may react sooner. The adsorbate's atoms vibrate harmonically on a rigid slab, with imaginary modes and those under 50 cm⁻¹ raised to that, which understates the entropy of what is loosely bound.", "°C": [200, 300, 400], "rev-vdW-DF2_zero_point_change_on_adsorbing_eV": 0.0, "free_energy_of_adsorption_at_10_Pa_eV": {"rev-vdW-DF2": [0.29, 0.56, 0.82], "r²SCAN+rVV10": [0.18, 0.44, 0.7], "optB88-vdW": [0.3, 0.56, 0.82]}, "log10_rate_constant_per_s": {"rev-vdW-DF2": [7.1, 8.8, 10.0], "r²SCAN+rVV10": [5.8, 7.8, 9.1], "optB88-vdW": [7.1, 8.8, 10.0], "range": [1.3, 1.0, 0.9]}, "unbound_at_this_structure_or_too_weakly_bound_for_a_rate_in": ["RPBE"]}, "in_rev-vdW-DF2": {"bonded": "C to 1 Si (×2)", "bonds_to_the_slab_Å": {"C3–Si(s)": [2.01], "C9–Si(s)": [2.01]}, "own_bonds_Å": {"C1–C3": 1.49, "C3–C5": 1.48, "C5–C7": 1.36, "C7–C9": 1.48, "C1–C11": 1.35, "C9–C11": 1.49}, "bader_charge_e": -1.01, "bader_charges_e": {"C1": -0.04, "C3": -0.49, "C5": -0.05, "C7": -0.05, "C9": -0.49, "C11": -0.04}, "work_function_eV": {"clean": 4.63, "with_it": 4.27}, "largest_move_of_a_slab_atom_Å": 0.43, "wavenumbers_cm-1": "94 119 146 209 231 310 449 454 551 575 652 726 763 853 874 910 938 951 964 987 1036 1053 1137 1176 1289 1291 1342 1381 1546 1612 2945 2946 3062 3065 3081 3083", "poses_and_their_eV_above_it_on_the_structures_mesh": [["C to 1 Si (×2)", 0.0], ["C to 1 Si (×2)", 0.2], ["no bond to the slab", 0.38], ["no bond to the slab", 0.41]], "structure_Å": "C1 0.00 0.00 2.30; H2 1.05 0.27 2.47; C3 -0.32 -1.44 2.06; H4 0.35 -2.12 2.61; C5 -1.75 -1.74 2.28; H6 -2.04 -2.79 2.42; C7 -2.71 -0.78 2.29; H8 -3.75 -1.06 2.44; C9 -2.39 0.65 2.06; H10 -3.06 1.33 2.62; C11 -0.95 0.96 2.30; H12 -0.67 2.00 2.48; Si(s) 0.10 -1.79 0.12; Si(s) -2.73 1.07 0.13"}, "run_times": ["a search for a fragment's poses with the learned potential PET-MAD (96 atoms): 724 s on 16 vCPUs (AMD EPYC).", "relaxations with a learned potential, and not DFT (96 atoms): 39 s on one shared H100.", "rev-vdW-DF2 relaxation of a slab, 6 runs (84 to 96 atoms): 26 to 606 s each on 16 vCPUs (AMD EPYC, Intel Xeon).", "rev-vdW-DF2 single point on a slab, with a search for lower electronic states, 3 runs (84 to 96 atoms): 16 to 329 s each on 16 vCPUs (AMD EPYC).", "r²SCAN+rVV10 single point on a slab, with a search for lower electronic states, 2 runs (84 to 96 atoms): 82 to 598 s each on 16 vCPUs (AMD EPYC, Intel Xeon).", "optB88-vdW single point on a slab, with a search for lower electronic states, 2 runs (84 to 96 atoms): 29 to 39 s each on 16 vCPUs (AMD EPYC).", "RPBE single point on a slab, with a search for lower electronic states, 2 runs (84 to 96 atoms): 19 to 32 s each on 16 vCPUs (AMD EPYC).", "rev-vdW-DF2 force constants of an adsorbate by finite differences in the DFT code, 2 runs (96 atoms): 1,222 to 1,239 s each on 16 vCPUs (Intel Xeon)."]}